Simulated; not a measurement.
{"formula": "LuCoC", "space_group": "P4_2/mmc", "property": "surface energy and work function", "of": {"face": "(0 0 1)", "termination": "half a plane of Lu, with CoC at 1.65 Å beneath it as cut"}, "method": {"name": "r²SCAN on a slab", "program": "dft", "known_error": "In our r²SCAN tests on four faces of Fe and Ni, work functions were 0.25 to 1.0 eV too low, and Fe's mean surface energy matched measurement; other magnets' are untested."}, "notes": ["The slab was started in the crystal's magnetic order, and no other was tried at the face.", "The surface stress is rough: in our test on one face of a metal, it went from 0.8 to 1.9 N/m with the mesh and the thickness.", "The moments are sizes, for each element's outermost atoms, however deep those lie. Each is within a sphere whose radius is about 0.4 of its atom's shortest bond, so a change in that bond at the face changes the value by that alone.", "The cut leaves half of one plane on each side, and a face that ends in a whole plane can have very different values.", "The cut breaks 30.9 Lu–Co (3.03 to 3.04 Å), 15.4 Lu–C (2.44 Å) and 7.7 Lu–Lu (3.30 Å) bonds per nm², for the two new faces together.", "The slab is bare and stoichiometric. A learned potential (PET-OMat) chose its cut and starting positions, from which r²SCAN relaxed it. A reconstruction may have been missed, and no other thickness was tried.", "The remaining notes are on the crystal's structure and ground state.", "r²SCAN can give a metal moments that are too large, or that the real one lacks, and can choose the wrong order."], "values": {"surface_energy_J_per_m2": 2.36, "work_function_eV": 2.1, "tensile_surface_stress_averaged_over_directions_N_per_m": 0.5, "outer_atoms_move_out_from_slab_middle_A": {"Lu": -0.25}, "moment_within_spheres_of_topmost_atoms_μB": {"Co": 1.24}, "their_moment_within_spheres_in_the_crystal_μB": {"Co": 1.31}}, "structure": {"cell": {"a": 3.598, "c": 6.606}, "sites": [["Lu", "2e", 0, 0, 0.25], ["Co", "2b", 0.5, 0.5, 0], ["C", "2c", 0, 0.5, 0]], "relaxed_in": "r²SCAN", "starting_structure": "a calculated one from the Materials Project", "slab": {"atoms": 48, "thickness_A": 13.2, "surface_cell": {"a": 7.2, "b": 7.2, "gamma": 90.0}}}, "ground_state": {"method": "r²SCAN", "program": "dft", "energy_above_hull_meV_per_atom": 0, "magnetic_order": "antiferromagnetic"}, "notes_on_the_results": {"notes": ["Another cut of this face gives 2.37 J/m², as the mean of its two sides.", "Another cut of this face gives 2.39 J/m², as the mean of its two sides."]}, "run_times": {"this_property": ["The learned potential PET-OMat, first guess at the structure, which DFT may not use (24 atoms): 12 s on 4 vCPUs (AMD EPYC).", "The learned potential PET-OMat, screening and relaxations of candidate slabs, 4 runs (at most 96 atoms): from 91 s (1 face) to 7.3 min (7 faces) on 16 vCPUs (AMD EPYC), summing to 15 min.", "r²SCAN relaxation in a fixed cell, unfinished (72 atoms, 18 k-points, spin-polarised, cell with vacuum): 5.0 h on 16 vCPUs (AMD EPYC).", "r²SCAN relaxation in a fixed cell, 6 runs (spin-polarised, cell with vacuum): from 2.5 min (48 atoms, 36 k-points, 5 steps) to 17 min (72 atoms, 18 k-points, 8 steps) on 16 vCPUs, summing to 50 min.", "r²SCAN single point, 9 runs (spin-polarised): from 1.9 min (48 atoms, 64 k-points, cell with vacuum) to 14 min (72 atoms, 64 k-points, cell with vacuum) on 16 vCPUs, summing to 59 min.", "Together these used 113 vCPU-hours.", "These runs were for 7 cuts of its faces together."]}}